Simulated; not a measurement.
{"step": "Al(CH3)(Cp)* → Al(CH3)* + (Cp)*", "abbreviations": {"Cp": "cyclopentadienyl, C5H5"}, "face": "RhAl(110)", "about": "Part of a network of reactions for the thermal atomic layer deposition of RhAl on itself. The slab was cut from the crystal at rev-vdW-DF2's lattice (a = 2.990 Å), and is 6.4 Å thick, with its lowest 50% of atoms held and Al and Rh outermost. In rev-vdW-DF2 it had the lowest surface energy of 8 endings of 5 low-index faces that aren't polar, each in its smallest cell, at chemical potentials midway between those of the film's equilibria with its two neighbouring solids. In rev-vdW-DF2's tests of this slab with Cl, CO and an adatom, a finer k-mesh than the energies' moved an energy of adsorption by up to 0.04 eV (2.3%), a wider cell (where the site was the same) by 0.009 eV (0.5%), and more held layers by 0.06 eV (3.7%), where the percentages are of those energies' mean size.", "method": "Plane-wave PAW DFT in our DFT code. rev-vdW-DF2 made the structures and vibrations, from starts that learned potentials proposed, and r²SCAN+rVV10, optB88-vdW and RPBE are single points on those structures. optB88-vdW is close kin to rev-vdW-DF2, so their agreement shows little, and RPBE has no dispersion, so it binds large fragments too weakly. A star marks what is adsorbed. Each fragment is alone in its cell on a clean face, where a film that grows is crowded and rough. Energies are electronic, with no zero-point energy unless they say so. The slab is Al32Rh32, with its lowest 32 atoms held, in a cell of 1.01 nm² by 25 Å, with a dipole correction. Its k-mesh is 2×2 shifted for structures and 3×3 for energies, which are extrapolated from a Gaussian smearing of 0.2 eV. Each energy had a search for lower electronic states. rev-vdW-DF2's also tested for a magnet, and the other methods have spin only where it found one. Wavenumbers are with the slab held still, so by the reduced mass the stretch of a bond to one of its atoms is too low, by up to about half where that atom is much the lighter. Reactants and products are each at their lowest found, and apart, from runs that aren't among those timed here. Atoms count as bonded within 1.22 times the sum of their covalent radii plus 0.1 Å, and hollows of different stacking aren't told apart.", "search": "The learned potential PET-MAD began 32 scans, and refined the lowest, which it also tried at 24 other places. Another learned potential climbed from 32 copies of the lowest tops. DFT tried 3 of the lowest paths, and a lower one may exist. Moves between sites and conformers are taken to be faster than the step. One calculator jumped between all these structures, which is the likely cause of any warning on its trajectory's energy.", "known_errors": ["Against 15 barriers of small molecules on Ru, Rh, Ir and NiAl, derived from measurements (three are those of functionals that match molecular beams, one of them RPBE), the mean absolute error was 0.41 eV (46% of the mean size) in rev-vdW-DF2, 0.50 (55%) in r²SCAN+rVV10, 0.35 (39%) in optB88-vdW and 0.16 (18%) in RPBE. On average rev-vdW-DF2 put the 7 from the gas 0.56 eV (77%) too low, the 5 splittings on the surface 0.29 eV (31%) too low and the 3 recombinations 0.28 eV (22%) too high. In rev-vdW-DF2, 29 differences between them of over 0.2 eV (0.87 on average) were 58% off, and 86% had the right sign. So rev-vdW-DF2 missed our pass mark (0.2 eV and 25%, with differences under 50% off and 85% right in sign). RPBE met it. Trends between faces are barely tested. No measured case had a halogen, a precursor or a large ligand, or was on Mo or a silicide.", "In all 26 whole reactions that were checked against tabulated enthalpies (of metal halides, carbonyls and RuO₄), all four methods put the way from the gaseous precursor to the film too far uphill, by a mean 1.6 to 1.9 eV a molecule (47% to 57% of the mean size). Their spread doesn't show this error, and how it's shared among the steps is unknown.", "A random 162 steps were searched again on PET-MAD alone, about three times as hard and from another seed. In rev-vdW-DF2 its top was over 0.1 eV lower (about 14% of a typical barrier) in 24, and that much higher in 11. Only 10 of the lower ones were converged saddles that lead to the products, and those were at most 0.5 eV lower.", "As a test of the program alone, VASP made r²SCAN+rVV10 single points on the same structures for 1099 steps of smaller fragments without spin. Its barriers differed from our DFT code's by a mean 0.004 eV (0.6% of their mean size), and by at most 0.03."], "outcome": "The top is a saddle that was converged on DFT's forces, with a negative curvature along its mode. DFT relaxations from its two sides gave the structures before and after it. Those could stop at 0.05 eV/Å, so either may be a shelf and no true minimum.", "top_above_the_reactants_eV": {"rev-vdW-DF2": 0.27, "r²SCAN+rVV10": 0.34, "optB88-vdW": 0.21, "RPBE": 0.18, "range": "0.16 eV, 64% of their mean size (0.13 eV without RPBE)"}, "reaction_energy_eV": {"rev-vdW-DF2": 0.01, "r²SCAN+rVV10": 0.1, "optB88-vdW": -0.05, "RPBE": -0.17, "range": "0.27 eV, of values near zero (0.15 eV without RPBE)", "signs": "differ"}, "rates": {"about": "By transition-state theory, at kT/h over the highest in free energy of the top and the two sides, with no tunnelling, diffusion or count of equivalent paths. Where two fragments meet, a constant is per site, and is to be multiplied by both coverages. The adsorbate's atoms vibrate harmonically on a rigid slab, with imaginary modes and those under 50 cm⁻¹ raised to that, which understates the entropy of what is loosely bound.", "°C": [200, 300, 400], "forward": {"rev-vdW-DF2_zero_point_change_to_the_top_eV": -0.01, "rev-vdW-DF2_prefactor_over_the_top_at_300_°C_per_s": "1.6e+13", "log10_rate_constant_per_s": {"rev-vdW-DF2": [10.5, 11.0, 11.4], "r²SCAN+rVV10": [9.7, 10.3, 10.8], "optB88-vdW": [11.0, 11.5, 11.8], "RPBE": [11.4, 11.7, 12.0], "range": [1.7, 1.4, 1.2], "range_without_RPBE": [1.3, 1.2, 1.0]}}, "backward": {"rev-vdW-DF2_zero_point_change_to_the_top_eV": -0.01, "rev-vdW-DF2_prefactor_over_the_top_at_300_°C_per_s": "4.9e+11", "log10_rate_constant_per_s": {"rev-vdW-DF2": [9.1, 9.5, 9.9], "r²SCAN+rVV10": [9.2, 9.7, 10.0], "optB88-vdW": [9.0, 9.4, 9.8], "RPBE": [8.0, 8.6, 9.1], "range": [1.2, 1.1, 0.9], "range_without_RPBE": [0.2, 0.3, 0.2]}}}, "in_rev-vdW-DF2": {"apart": {"Al(CH3)(Cp)*": "Al to 2 Al and 2 Rh; C to 1 Rh (×4); C to 1 Al", "Al(CH3)*": "Al to 2 Al and 2 Rh", "(Cp)*": "C to 1 Rh (×3)"}, "along_the_path": {"before": {"eV_against_the_top_on_the_structures_mesh": -0.23, "parting_Al1–C12_Å": 2.3, "bonded": "Al to 2 Al and 2 Rh; C to 1 Rh (×4); C to 1 Al"}, "top": {"eV_against_the_top_on_the_structures_mesh": 0.0, "parting_Al1–C12_Å": 2.77, "bonded": "Al to 2 Al and 2 Rh; C to 1 Rh (×3); C to 1 Al"}, "after": {"eV_against_the_top_on_the_structures_mesh": -0.13, "parting_Al1–C12_Å": 3.13, "bonded": "Al to 2 Al and 2 Rh; C to 1 Al and 1 Rh; C to 1 Rh (×2)"}}, "at_the_top": {"bonds_to_the_slab_Å": {"Al1–Rh(s)": [2.46, 2.46], "Al1–Al(s)": [2.79, 2.88], "C6–Rh(s)": [2.33], "C8–Rh(s)": [2.3], "C12–Al(s)": [2.55], "C14–Rh(s)": [2.35]}, "own_bonds_Å": {"Al1–C2": 1.97, "C6–C8": 1.47, "C8–C10": 1.43, "C10–C12": 1.42, "C6–C14": 1.44, "C12–C14": 1.46}, "bader_charge_e": 0.54, "bader_charges_e": {"Al1": 1.81, "C2": -0.73, "C6": -0.18, "C8": -0.12, "C10": -0.07, "C12": -0.29, "C14": -0.11}, "work_function_eV": {"clean": 5.05, "with_it": 4.28}, "d_band_centre_of_the_bonded_atoms_when_clean_eV": -1.61, "largest_move_of_a_slab_atom_Å": 0.15, "wavenumbers_cm-1": "131i 75 90 110 118 132 140 150 166 249 261 266 564 571 614 622 632 697 741 772 774 808 868 875 949 963 1019 1031 1045 1171 1223 1285 1294 1360 1380 1395 1399 2923 3000 3004 3061 3076 3094 3110 3114", "structure_Å": "Al1 0.00 0.00 1.83; C2 -0.47 0.27 3.72; H3 -1.46 0.76 3.76; H4 0.25 0.91 4.25; H5 -0.56 -0.69 4.26; C6 4.34 -2.40 2.01; H7 5.38 -2.60 2.29; C8 3.30 -3.43 2.10; H9 3.51 -4.45 2.42; C10 2.09 -2.76 2.45; H11 1.16 -3.27 2.73; C12 2.31 -1.36 2.51; H13 1.74 -0.70 3.17; C14 3.72 -1.12 2.21; H15 4.26 -0.25 2.57; Al(s) -1.77 1.23 -0.08; Al(s) 1.74 -1.24 0.03; Rh(s) -0.84 -1.22 -0.14; Rh(s) 0.86 1.19 -0.15; Rh(s) 4.33 -1.30 -0.04; Rh(s) 2.62 -3.69 -0.08"}}, "doubts": ["Some of these results are doubtful; see the notes after them."], "notes_on_the_results": {"doubts": ["Al(CH3)(Cp)* has a ring that lies on the slab, and holds its Al by only one carbon, so it's well on the way to splitting."]}, "run_times": ["a search for a fragment's poses with the learned potential PET-MAD (79 atoms): 537 s on 16 vCPUs (AMD EPYC).", "a search for a step's saddles with the learned potential PET-MAD (79 atoms): 613 s on 16 vCPUs (AMD EPYC).", "rev-vdW-DF2 search for a saddle and its ends in our DFT code, with the learned potential PET-MAD choosing the steps, 2 runs (79 atoms): 259 to 414 s each on 16 vCPUs (AMD EPYC).", "rev-vdW-DF2 relaxation of a slab in our DFT code (64 atoms): 21 s on 16 vCPUs (AMD EPYC).", "rev-vdW-DF2 single point on a slab in our DFT code, with a search for lower electronic states, 3 runs (64 to 79 atoms): 12 to 295 s each on 16 vCPUs (AMD EPYC, Intel Xeon).", "r²SCAN+rVV10 single point on a slab in our DFT code, with a search for lower electronic states, 2 runs (64 to 79 atoms): 72 to 106 s each on 16 vCPUs (AMD EPYC).", "optB88-vdW single point on a slab in our DFT code, with a search for lower electronic states, 2 runs (64 to 79 atoms): 21 to 37 s each on 16 vCPUs (AMD EPYC).", "RPBE single point on a slab in our DFT code, with a search for lower electronic states, 2 runs (64 to 79 atoms): 18 to 24 s each on 16 vCPUs (AMD EPYC).", "searches for saddles and their ends with a learned potential, and not DFT (79 atoms): 21 s on one shared H100.", "rev-vdW-DF2 force constants of an adsorbate by finite differences in our DFT code, 3 runs (79 atoms): 289 to 345 s each on 16 vCPUs (AMD EPYC)."]}